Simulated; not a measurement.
{"formula": "Ag5Al2F12", "space_group": "C2/m", "property": "magnetic ordering temperature, exchange couplings and magnons", "method": {"name": "r²SCAN fit to collinear orders' energies, with a classical Monte Carlo", "program": "The DFT code and UppASD 6.0.2", "known_error": "Our tests had too few crystals with such spins to give its error."}, "notes": ["The couplings are from the energies of collinear orders, with the relaxed crystal held. 10 runs were made, in cells of up to 38 atoms. The k-meshes have 36 to 40 points.", "The Curie–Weiss temperature is much rougher than an ordering temperature, and can have the wrong sign where couplings compete.", "A coupling's neighbours are the number of such pairs that an atom of its first site has, on average.", "With the same couplings, quantum spins S would have mean-field and Curie–Weiss temperatures (S + 1)/S times as large as these classical ones.", "An element's sites are numbered as they come in the structure.", "The remaining notes are on the crystal's structure and ground state.", "r²SCAN can choose the wrong magnetic order, or give one to a crystal that really has none."], "caution": "Some of these results are doubtful; see the notes after them.", "structure": {"cell": {"a": 12.881, "b": 5.748, "c": 7.482, "beta": 108.1}, "sites": [["Ag", "2a", 0, 0, 0], ["Ag", "4i", 0.2907, 0, 0.1135], ["Ag", "4i", 0.2994, 0, 0.6808], ["Al", "4h", 0, 0.2493, 0.5], ["F", "4i", 0.0054, 0, 0.66], ["F", "4i", 0.495, 0, 0.3368], ["F", "8j", 0.132, 0.2405, 0.0616], ["F", "8j", 0.1426, 0.2568, 0.5642]], "relaxed_in": "r²SCAN", "starting_structure": "a calculated one from the Alexandria database"}, "values": {"neel_temperature_K": null, "mean_field_temperature_K": 47, "curie_weiss_temperature_K": -47, "model_keeps_the_order": true, "magnon_bandwidth_meV": 25, "fastest_magnon_speed_km_per_s": 21, "mean_spins_with_what_they_induce_μB": {"Ag1": 1.0}, "chief_couplings": [{"pair": "Ag1–Ag1", "distance_Å": 5.75, "neighbours": 2, "spins": "opposed", "J_meV": -6.09}, {"pair": "Ag1–Ag1", "distance_Å": 7.05, "neighbours": 4, "spins": "half opposed", "J_meV": 0.02}, {"pair": "Ag1–Ag1", "distance_Å": 7.48, "neighbours": 2, "spins": "opposed", "J_meV": -0.01}, {"pair": "Ag1–Ag1", "distance_Å": 8.71, "neighbours": 4, "spins": "half opposed", "J_meV": -0.01}]}, "ground_state": {"method": "r²SCAN", "program": "dft", "energy_above_hull_meV_per_atom": 66, "magnetic_order": "antiferromagnetic"}, "notes_on_the_results": {"notes": ["They are fitted to E = −Σ J e·e over pairs of unit vectors, so a positive J favours parallel spins. There are 4 couplings, out to 8.7 Å, which take in those of longer bonds. The fit misses the energies by 0.00 meV per spin, where those energies span 12 meV per spin. Divalent silver is like divalent copper, for which KCuF₃ came out over four times too warm, and it has hardly been tested here.", "All of one atom's couplings add up to: Ag1 +12.2 meV. In such a sum each counts as positive where it favours this order. In the model, parallel spins lie 12 meV per spin above this order, with the structure held.", "In the model this order is stable against every small turn, so no spiral, canting or other order lies lower.", "In a classical Monte Carlo (UppASD) it orders at 2.8 K, against 47 K in mean field. Its couplings of over a twentieth of the strongest join the spins only into chains. The Monte Carlo's figure then rests on what little holds the order together, and on the shape of the sample that was simulated, so it isn't given as a value. Whether and where the real crystal orders would also depend on quantum fluctuations and on the anisotropy, which is left out.", "The magnons are from linear spin-wave theory without anisotropy. The long waves' speed in the slowest direction couldn't be settled.", "The remaining notes are on the crystal's structure and ground state.", "Without a U, the gap in r²SCAN of a compound with moments on an open d shell can be several times too narrow."]}, "run_times": {"this_property": ["r²SCAN single point, 10 runs (38 atoms, spin-polarised): from 12 s to 25 s (both of those: 36 k-points) on 16 vCPUs (AMD EPYC), summing to 3.0 min.", "UppASD, classical Heisenberg Monte Carlo temperature scan with the model's ground state and spin waves (2 spins and 12 couplings per cell, supercells of some thousands of spins): 27 s on 16 vCPUs (AMD EPYC).", "Together these used 55 vCPU-minutes."]}}